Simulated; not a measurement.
{"material": "Au(111) on Mo-ended SrMoO₃(001) (cubic perovskite structure)", "family": "metal films on metallic oxides", "design": {"metal": "Au(111)", "substrate": "SrMoO3(001):Mo"}, "interface": "Au(111) on Mo-ended SrMoO₃(001) (cubic perovskite structure)", "metal_structure": "fcc", "model": "A clean film on a clean face, at 0 K. It is strained to a common cell with at least six of its atoms to a layer, and never to a smaller one or a multiple of that, even where the two lattices match, so it usually meets the face at many different sites. The work of adhesion is the work to part them, or twice the metal's surface energy if that is less. The contact angle follows from it by the Young–Dupré equation.", "method": "r²SCAN+rVV10 with PAW at 450 eV, in the DFT code. The learned potential PET-MAD searched for the face's reconstruction and the film's placing, and DFT relaxed the lowest that it found, with the ceramic's lower half held and the film's outer layers rigid. There is no dipole correction. Each material's crystal and surface energy, and an insulator's band edges, were calculated once beforehand, and aren't among this design's timed runs.", "check_against_measurements": {"summary": "No measurement of wetting was found for these crystals, so the values are unchecked. On insulating oxides and halides, the same method's changes were 0.73 J/m² off, against 0.84 for predicting none.", "properties": {}}, "warnings": ["This face's ending names its highest atoms, or an ionic crystal's highest cation, which needn't make up its whole outer plane."], "caution": "Some of these results are doubtful; see the notes after them.", "work_of_adhesion_J_per_m2": 1.56, "work_to_part_J_per_m2": 1.56, "work_to_part_before_sides_relax_J_per_m2": 1.82, "work_to_part_by_PET_MAD_J_per_m2": 0.99, "given_back_as_sides_relax_J_per_m2": {"film": 0.02, "ceramic": 0.24}, "contact_angle_degrees": 74, "metal_surface_energy_J_per_m2": 1.22, "ceramic_surface_energy_mean_of_both_faces_J_per_m2": 1.56, "first_layer_above_highest_ceramic_atom_angstrom": 2.67, "first_layer_to_nearest_ceramic_atom": {"Au–Sr": {"least_angstrom": 4.62, "mean_angstrom": 4.81, "film_atoms": 13, "film_atoms_near_the_least": 11, "near_means_within_angstrom": 0.35}, "Au–O": {"least_angstrom": 2.85, "mean_angstrom": 3.03, "film_atoms": 13, "film_atoms_near_the_least": 11, "near_means_within_angstrom": 0.35}, "Au–Mo": {"least_angstrom": 2.72, "mean_angstrom": 3.1, "film_atoms": 13, "film_atoms_near_the_least": 7, "near_means_within_angstrom": 0.35}}, "in_the_top_angstrom_of_a_cell_of_the_bare_face": "2 O and 1 Mo", "area_angstrom2": 94.1, "film_principal_strains": [0.0566, -0.0586], "angle_as_laid_between_film_shortest_in_plane_bond_and_face_shortest_repeat_degrees": 6.3, "k_mesh": [4, 2, 1], "crystals": ["SrMoO₃ is indexed in Pm-3m, with a = 3.961 Å, as DFT relaxed it. It started from the Materials Project's entry mp-18747, which PET-MAD relaxed first."], "structure_relaxed_by_PET_MAD": {"cell_angstrom": [[-7.922, 0.0, 0.0], [-3.961, -11.883, 0.0], [0.0, 0.0, 30.912]], "elements": ["Sr", "Sr", "Sr", "Sr", "Sr", "Sr", "O", "O", "O", "O", "O", "O", "Mo", "Mo", "Mo", "Mo", "Mo", "Mo", "O", "O", "O", "O", "O", "O", "O", "O", "O", "O", "O", "O", "Sr", "Sr", "Sr", "Sr", "Sr", "Sr", "O", "O", "O", "O", "O", "O", "Mo", "Mo", "Mo", "Mo", "Mo", "Mo", "O", "O", "O", "O", "O", "O", "O", "O", "O", "O", "O", "O", "Sr", "Sr", "Sr", "Sr", "Sr", "Sr", "O", "O", "O", "O", "O", "O", "Mo", "Mo", "Mo", "Mo", "Mo", "Mo", "O", "O", "O", "O", "O", "O", "O", "O", "O", "O", "O", "O", "Au", "Au", "Au", "Au", "Au", "Au", "Au", "Au", "Au", "Au", "Au", "Au", "Au", "Au", "Au", "Au", "Au", "Au", "Au", "Au", "Au", "Au", "Au", "Au", "Au", "Au", "Au", "Au", "Au", "Au", "Au", "Au", "Au", "Au", "Au", "Au", "Au", "Au", "Au", "Au", "Au", "Au", "Au", "Au", "Au", "Au", "Au", "Au", "Au", "Au", "Au", "Au"], "positions_angstrom": [[-5.93, -5.937, 5.728], [-5.93, -1.976, 5.728], [-9.891, -5.937, 5.728], [-1.969, -1.976, 5.728], [-5.93, -9.898, 5.728], [-9.891, -9.898, 5.728], [-7.926, -7.923, 5.5], [-7.926, -3.962, 5.5], [-3.965, -7.923, 5.5], [-3.965, -3.962, 5.5], [-3.965, -0.001, 5.5], [-0.004, -0.001, 5.5], [-7.922, -7.921, 7.504], [-7.922, -3.96, 7.504], [-3.961, -7.921, 7.504], [-3.961, -3.96, 7.504], [-7.922, -11.882, 7.504], [-3.961, -11.882, 7.504], [-5.942, -7.921, 7.519], [-5.942, -3.96, 7.519], [-9.903, -7.921, 7.519], [-1.981, -3.96, 7.519], [-5.942, -11.882, 7.519], [-9.903, -11.882, 7.519], [-7.922, -5.941, 7.52], [-7.922, -1.98, 7.52], [-3.96, -5.941, 7.52], [-3.961, -1.98, 7.52], [-7.922, -9.902, 7.52], [-3.961, -9.902, 7.52], [-5.941, -5.941, 9.514], [-5.941, -1.98, 9.514], [-1.98, -5.941, 9.514], [-1.98, -1.98, 9.514], [-5.941, -9.902, 9.514], [-9.902, -9.902, 9.514], [-7.922, -7.922, 9.514], [-7.922, -3.961, 9.514], [-3.961, -7.922, 9.514], [-3.961, -3.961, 9.514], [-3.961, 0.0, 9.514], [0.0, 0.0, 9.514], [-7.922, -7.922, 11.487], [-7.921, -3.964, 11.485], [-3.961, -7.922, 11.482], [-3.96, -3.962, 11.471], [-3.962, 0.002, 11.483], [-0.001, -0.002, 11.474], [-5.941, -7.922, 11.463], [-5.942, -3.96, 11.449], [-9.901, -7.921, 11.462], [-1.976, -3.963, 11.453], [-1.982, 0.002, 11.458], [-5.939, -0.0, 11.447], [-7.917, -5.944, 11.463], [-7.921, -1.986, 11.453], [-3.958, -5.945, 11.445], [-3.956, -1.978, 11.452], [-7.92, -9.901, 11.46], [-3.958, -9.902, 11.453], [-5.962, -5.949, 13.618], [-5.945, -1.98, 13.607], [-9.898, -5.954, 13.614], [-1.978, -1.981, 13.602], [-5.952, -9.888, 13.612], [-9.893, -9.89, 13.619], [-7.923, -7.921, 13.468], [-7.912, -3.971, 13.458], [-3.958, -7.92, 13.448], [-3.962, -3.959, 13.41], [-7.934, -11.865, 13.454], [-11.871, -11.899, 13.422], [-7.927, -7.916, 15.487], [-7.933, -3.966, 15.469], [-3.968, -7.92, 15.454], [-3.967, -3.954, 15.399], [-7.907, -11.868, 15.458], [-11.874, -11.886, 15.412], [-5.929, -7.918, 15.359], [-5.932, -3.958, 15.349], [-9.922, -7.917, 15.377], [-1.988, -3.959, 15.327], [-5.938, -11.876, 15.316], [-9.904, -11.876, 15.373], [-7.937, -5.942, 15.39], [-7.911, -1.979, 15.345], [-3.963, -5.923, 15.317], [-3.965, -1.981, 15.309], [-7.913, -9.893, 15.395], [-3.958, -9.915, 15.319], [-12.378, -12.003, 18.104], [-9.616, -11.129, 18.184], [-14.819, -10.237, 18.19], [-12.06, -9.255, 18.115], [-12.827, -14.76, 18.127], [-10.078, -13.86, 18.262], [-15.229, -12.944, 18.102], [-13.208, -17.475, 18.238], [-10.534, -16.578, 18.155], [-15.659, -15.699, 18.1], [-13.312, -20.24, 18.147], [-18.63, -19.351, 18.132], [-15.915, -18.452, 18.109], [-14.11, -11.699, 20.608], [-11.379, -10.763, 20.597], [-8.639, -9.864, 20.628], [-13.805, -8.952, 20.602], [-14.484, -14.423, 20.569], [-11.752, -13.502, 20.638], [-8.956, -12.614, 20.653], [-14.826, -17.163, 20.62], [-12.066, -16.247, 20.661], [-17.221, -15.363, 20.637], [-15.037, -19.909, 20.6], [-12.322, -19.001, 20.638], [-17.53, -18.094, 20.572], [-15.837, -11.352, 23.045], [-13.095, -10.437, 23.045], [-10.353, -9.523, 23.045], [-7.61, -8.609, 23.045], [-16.142, -14.094, 23.045], [-13.4, -13.18, 23.045], [-10.657, -12.266, 23.045], [-16.446, -16.836, 23.045], [-13.704, -15.922, 23.045], [-10.962, -15.008, 23.045], [-16.751, -19.578, 23.045], [-14.009, -18.664, 23.045], [-11.267, -17.75, 23.045], [-12.384, -11.961, 25.412], [-9.642, -11.047, 25.412], [-14.822, -10.133, 25.412], [-12.079, -9.219, 25.412], [-12.689, -14.703, 25.412], [-9.946, -13.789, 25.412], [-15.126, -12.875, 25.412], [-12.993, -17.445, 25.412], [-10.251, -16.531, 25.412], [-15.431, -15.617, 25.412], [-13.298, -20.187, 25.412], [-18.478, -19.273, 25.412], [-15.736, -18.359, 25.412]]}, "structure_relaxed_by_DFT": {"cell_angstrom": [[-7.922, 0.0, 0.0], [-3.961, -11.883, 0.0], [0.0, 0.0, 30.912]], "elements": ["Sr", "Sr", "Sr", "Sr", "Sr", "Sr", "O", "O", "O", "O", "O", "O", "Mo", "Mo", "Mo", "Mo", "Mo", "Mo", "O", "O", "O", "O", "O", "O", "O", "O", "O", "O", "O", "O", "Sr", "Sr", "Sr", "Sr", "Sr", "Sr", "O", "O", "O", "O", "O", "O", "Mo", "Mo", "Mo", "Mo", "Mo", "Mo", "O", "O", "O", "O", "O", "O", "O", "O", "O", "O", "O", "O", "Sr", "Sr", "Sr", "Sr", "Sr", "Sr", "O", "O", "O", "O", "O", "O", "Mo", "Mo", "Mo", "Mo", "Mo", "Mo", "O", "O", "O", "O", "O", "O", "O", "O", "O", "O", "O", "O", "Au", "Au", "Au", "Au", "Au", "Au", "Au", "Au", "Au", "Au", "Au", "Au", "Au", "Au", "Au", "Au", "Au", "Au", "Au", "Au", "Au", "Au", "Au", "Au", "Au", "Au", "Au", "Au", "Au", "Au", "Au", "Au", "Au", "Au", "Au", "Au", "Au", "Au", "Au", "Au", "Au", "Au", "Au", "Au", "Au", "Au", "Au", "Au", "Au", "Au", "Au", "Au"], "positions_angstrom": [[-5.93, -5.937, 5.728], [-5.93, -1.976, 5.728], [-9.891, -5.937, 5.728], [-1.969, -1.976, 5.728], [-5.93, -9.898, 5.728], [-9.891, -9.898, 5.728], [-7.926, -7.923, 5.5], [-7.926, -3.962, 5.5], [-3.965, -7.923, 5.5], [-3.965, -3.962, 5.5], [-3.965, -0.001, 5.5], [-0.004, -0.001, 5.5], [-7.922, -7.921, 7.504], [-7.922, -3.96, 7.504], [-3.961, -7.921, 7.504], [-3.961, -3.96, 7.504], [-7.922, -11.882, 7.504], [-3.961, -11.882, 7.504], [-5.942, -7.921, 7.519], [-5.942, -3.96, 7.519], [-9.903, -7.921, 7.519], [-1.981, -3.96, 7.519], [-5.942, -11.882, 7.519], [-9.903, -11.882, 7.519], [-7.922, -5.941, 7.52], [-7.922, -1.98, 7.52], [-3.96, -5.941, 7.52], [-3.961, -1.98, 7.52], [-7.922, -9.902, 7.52], [-3.961, -9.902, 7.52], [-5.941, -5.941, 9.514], [-5.941, -1.98, 9.514], [-1.98, -5.941, 9.514], [-1.98, -1.98, 9.514], [-5.941, -9.902, 9.514], [-9.902, -9.902, 9.514], [-7.922, -7.922, 9.514], [-7.922, -3.961, 9.514], [-3.961, -7.922, 9.514], [-3.961, -3.961, 9.514], [-3.961, 0.0, 9.514], [0.0, 0.0, 9.514], [-7.923, -7.922, 11.481], [-7.923, -3.961, 11.481], [-3.962, -7.922, 11.478], [-3.962, -3.961, 11.466], [-3.964, 0.001, 11.481], [-0.002, -0.001, 11.47], [-5.941, -7.921, 11.462], [-5.943, -3.959, 11.446], [-9.904, -7.922, 11.455], [-1.981, -3.962, 11.452], [-1.984, 0.0, 11.462], [-5.943, -0.001, 11.442], [-7.921, -5.943, 11.459], [-7.925, -1.982, 11.45], [-3.962, -5.942, 11.444], [-3.961, -1.979, 11.451], [-7.923, -9.9, 11.457], [-3.963, -9.903, 11.452], [-5.958, -5.948, 13.611], [-5.943, -1.979, 13.597], [-9.905, -5.946, 13.609], [-1.982, -1.977, 13.603], [-5.951, -9.895, 13.609], [-9.899, -9.893, 13.611], [-7.934, -7.922, 13.44], [-7.918, -3.967, 13.436], [-3.952, -7.919, 13.429], [-3.975, -3.963, 13.393], [-7.95, -11.865, 13.437], [-11.86, -11.891, 13.404], [-7.936, -7.918, 15.461], [-7.933, -3.965, 15.449], [-3.975, -7.923, 15.445], [-3.972, -3.954, 15.395], [-7.916, -11.868, 15.452], [-11.874, -11.888, 15.405], [-5.927, -7.925, 15.33], [-5.936, -3.959, 15.35], [-9.932, -7.917, 15.381], [-2.001, -3.96, 15.31], [-5.94, -11.876, 15.284], [-9.905, -11.879, 15.393], [-7.944, -5.944, 15.37], [-7.909, -1.974, 15.325], [-3.973, -5.917, 15.32], [-3.973, -1.991, 15.299], [-7.924, -9.888, 15.389], [-3.955, -9.924, 15.322], [-12.371, -12.042, 18.096], [-9.645, -11.163, 18.167], [-14.857, -10.282, 18.153], [-12.144, -9.294, 18.103], [-12.832, -14.795, 18.082], [-10.072, -13.902, 18.209], [-15.23, -12.983, 18.073], [-13.257, -17.505, 18.186], [-10.559, -16.625, 18.126], [-15.69, -15.742, 18.11], [-13.417, -20.267, 18.147], [-18.715, -19.407, 18.105], [-15.977, -18.487, 18.097], [-14.118, -11.725, 20.544], [-11.392, -10.782, 20.535], [-8.665, -9.882, 20.562], [-13.846, -8.979, 20.542], [-14.481, -14.448, 20.495], [-11.749, -13.526, 20.56], [-8.963, -12.64, 20.582], [-14.842, -17.187, 20.554], [-12.082, -16.263, 20.582], [-17.234, -15.383, 20.573], [-15.077, -19.927, 20.557], [-12.362, -19.008, 20.57], [-17.569, -18.116, 20.508], [-15.806, -11.323, 22.901], [-13.064, -10.409, 22.901], [-10.322, -9.495, 22.901], [-7.579, -8.581, 22.901], [-16.111, -14.065, 22.901], [-13.368, -13.151, 22.901], [-10.626, -12.237, 22.901], [-16.415, -16.807, 22.901], [-13.673, -15.893, 22.901], [-10.931, -14.979, 22.901], [-16.72, -19.55, 22.901], [-13.978, -18.636, 22.901], [-11.236, -17.722, 22.901], [-12.353, -11.932, 25.268], [-9.611, -11.018, 25.268], [-14.79, -10.104, 25.268], [-12.048, -9.19, 25.268], [-12.658, -14.675, 25.268], [-9.915, -13.761, 25.268], [-15.095, -12.846, 25.268], [-12.962, -17.417, 25.268], [-10.22, -16.503, 25.268], [-15.4, -15.589, 25.268], [-13.267, -20.159, 25.268], [-18.447, -19.245, 25.268], [-15.704, -18.331, 25.268]]}, "notes_on_the_results": {"known_limit": "There is no Hubbard U, and no spin unless the metal is a magnet, so the oxide's metal ions at the cut face may be poorly described. "}, "run_times": ["search of a film's placings with PET-MAD (142 atoms): 97 s on 16 vCPUs (AMD EPYC).", "r²SCAN+rVV10 relaxation of a slab, 5 runs (52 to 142 atoms): 112 to 320 s each on 16 vCPUs (AMD EPYC)."]}